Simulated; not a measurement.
{"formula": "Sr2ScGaO5", "space_group": "Ima2", "property": "Seebeck coefficient against doping and temperature", "of": {"carriers": "electrons"}, "method": {"name": "Boltzmann equation at a constant relaxation time, on HSE06's bands with spin–orbit coupling, as our own script fitted them to its levels and r²SCAN's", "program": "The DFT code and BoltzTraP2 26.3.1"}, "notes": ["BoltzTraP2 interpolated the bands from 198 k-points that symmetry leaves distinct, and misses further points near the edges by about 2 meV.", "Each mass is that of one parabolic band with as many electrons and the same conductivity or Seebeck coefficient.", "The values without an axis are for grains of all orientations side by side.", "While one sign of carrier conducts, the coefficient depends on how the relaxation time changes with energy, and not on its length. The second set of values has scattering in proportion to the density of states, which in doped crystals missed measurements by more, nearly always falling short, and sometimes had the wrong sign.", "The highest power factor is sought among the dopings of 10¹⁷ to 10²¹ per cm³ that give the coefficient the carriers' own sign, and leave the Fermi level within 0.5 eV of the gap.", "Doping only moves the Fermi level in the static crystal's bands, which is crude at 10²¹ per cm³. Phonon drag and polarons are left out, and whether the crystal can be so doped or so heated isn't calculated.", "The remaining notes are on the crystal's structure and ground state.", "The gap in r²SCAN is typically 20 to 30% too narrow, by our tests."], "caution": "Some of these results are doubtful; see the notes after them.", "values": {"net_doping_per_cm3": [1e+18, 1e+19, 1e+20, 1e+21], "seebeck_coefficient_microvolt_per_K": {"300 K": [-394, -204, -64, null], "600 K": [-484, -289, -118, null], "900 K": [-538, -342, -159, null]}, "seebeck_coefficient_with_scattering_by_density_of_states_microvolt_per_K": {"300 K": [-343, -160, -39, null], "600 K": [-433, -240, -78, null], "900 K": [-485, -289, -112, null]}, "seebeck_coefficient_by_axis_microvolt_per_K": {"a": {"300 K": [-393, -203, -63, null], "600 K": [-482, -287, -115, null], "900 K": [-535, -338, -155, null]}, "b": {"300 K": [-394, -204, -65, null], "600 K": [-485, -290, -119, null], "900 K": [-540, -344, -162, null]}, "c": {"300 K": [-394, -204, -65, null], "600 K": [-486, -290, -120, null], "900 K": [-541, -344, -162, null]}}, "conductivity_over_relaxation_time_1e18_per_ohm_m_s": {"300 K": [0.06, 0.6, 5.6, null], "600 K": [0.058, 0.57, 5.4, null], "900 K": [0.055, 0.55, 5.2, null]}, "conductivity_over_relaxation_time_by_axis_1e18_per_ohm_m_s": {"a": {"300 K": [0.071, 0.7, 6.4, null], "600 K": [0.067, 0.66, 6.2, null], "900 K": [0.063, 0.63, 5.9, null]}, "b": {"300 K": [0.052, 0.52, 4.9, null], "600 K": [0.05, 0.5, 4.8, null], "900 K": [0.048, 0.48, 4.6, null]}, "c": {"300 K": [0.058, 0.57, 5.4, null], "600 K": [0.055, 0.55, 5.3, null], "900 K": [0.053, 0.53, 5.1, null]}}, "fermi_level_above_the_conduction_band_bottom_eV": {"300 K": [-0.05, 0.02, 0.16, null], "600 K": [-0.16, -0.04, 0.15, null], "900 K": [-0.29, -0.11, 0.12, null]}, "conductivity_mass_in_electron_masses": {"300 K": [0.47, 0.47, 0.51, null], "600 K": [0.49, 0.49, 0.52, null], "900 K": [0.51, 0.52, 0.54, null]}, "seebeck_mass_in_electron_masses": {"300 K": [0.46, 0.46, 0.47, null], "600 K": [0.47, 0.47, 0.47, null], "900 K": [0.47, 0.47, 0.48, null]}, "highest_power_factor_over_relaxation_time_1e10_W_per_m_K2_s": {"300 K": 2.8, "600 K": 7.6, "900 K": 13}, "doping_at_that_power_factor_per_cm3": {"300 K": 3e+19, "600 K": 7e+19, "900 K": 1e+20}, "seebeck_coefficient_at_that_power_factor_microvolt_per_K": {"300 K": -130, "600 K": -137, "900 K": -141}, "gap_of_these_bands_eV": 4.5}, "structure": {"cell": {"a": 15.112, "b": 5.925, "c": 5.697}, "sites": [["Sr", "8c", 0.1116, 0.0205, 0], ["Sc", "4a", 0, 0, 0.4937], ["Ga", "4b", 0.25, 0.5722, 0.0238], ["O", "4b", 0.25, 0.6592, 0.3447], ["O", "8c", 0.012, 0.7465, 0.2459], ["O", "8c", 0.1441, 0.0663, 0.4721]], "relaxed_in": "r²SCAN", "starting_structure": "a calculated one from the Materials Project"}, "ground_state": {"method": "r²SCAN", "program": "dft", "energy_above_hull_meV_per_atom": 0, "magnetic_order": "none"}, "notes_on_the_results": {"notes": ["The bands are r²SCAN's, corrected by a fit to HSE06's own levels at 48 k-points. Near the edges the fit misses a point that is left out of it by about 9 meV, on average.", "The bands have a gap of 4.50 eV, against a gap of 3.44 eV in r²SCAN with spin–orbit coupling.", "Within 0.3 eV of their bottom, the conduction bands have minima at Γ (one valley).", "A null Seebeck coefficient at one doping is where the Fermi level would lie over 0.5 eV beyond the gap, which wasn't calculated."], "on_the_method": {"known_error": "In our only tests with gaps over 1 eV in r²SCAN, on three oxides and TiCoSb, whose gaps reach 2.2 eV, it fell short of all 14 measured coefficients, typically by a third."}}, "run_times": {"this_property": ["r²SCAN+SOC single point with band energies, 6 runs (18 atoms, 32 k-points): from 19 s (bands at 6 k-points) to 72 s (bands at 74 k-points) on 16 vCPUs (AMD EPYC), summing to 4.5 min.", "Gaussian-process model of a hybrid's correction to the bands, 4 runs: 2 s each on 4 vCPUs (AMD EPYC), summing to 8 s.", "HSE06+SOC single point with band energies, 3 runs (18 atoms, 16 k-points, light settings): from 5.6 min (bands at 12 k-points) to 8.1 min (bands at 18 k-points) on 16 vCPUs (AMD EPYC), summing to 21 min.", "BoltzTraP2, band interpolation and Boltzmann transport (18 atoms, 20 bands, 198 irreducible k-points): 8 s on 4 vCPUs (AMD EPYC).", "BoltzTraP2, band interpolation and search for valleys (18 atoms, 20 bands, 198 irreducible k-points): 2 s on 4 vCPUs (AMD EPYC).", "Together these used 7.0 vCPU-hours."]}}